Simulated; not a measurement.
{"formula": "CaLaPd2Pt6B2", "space_group": "P6/mmm", "property": "optical response and colour of a metal", "method": {"name": "r²SCAN", "program": "dft", "known_error": "In our tests on 21 metals, its reflectance near 633 nm missed the measured one by 4 percentage points in the median, but by 19 to 28 in copper, TiN and AuAl₂, and in an earlier test by 38 in VN."}, "notes": ["The spectrum is that of independent particles, without local fields or spin–orbit coupling. The free electrons' damping isn't calculated, but taken as 0.1 eV. The transitions between bands are smeared by 0.1 eV, and their lifetimes, which would smooth peaks and dips, are left out.", "A reflectance is a flat surface's at normal incidence, and the colour is that of its mirror reflection in daylight. They and ε are means over polarisations. The film is free-standing and has that mean ε, and the sunlight is AM1.5G. The sphere is far smaller than the wavelength, and a value for a range is a mean over photon energy.", "r²SCAN misplaces the f levels of La, so the transitions from or to them are unreliable.", "The lowest plasmon is taken as the first energy at which ε₁ rises through zero with an ε₂ under 2, or under 5 if that zero is sharp. The strongest peak of energy loss can lie far higher. Over 8 eV ε₁ often grazes zero, so the plasmon can be many eV wide, and another zero could have counted. Its energy hasn't been tested against measurement."], "values": {"unscreened_plasma_energy_of_free_electrons_eV": 4.08, "least_unscreened_plasma_energy_over_polarisations_eV": 3.67, "polarisation_of_plasmon_and_onset": "along c", "lowest_plasmon_eV": 20.96, "interband_onset_eV": null, "reflectance_percent": {"450 nm": 51, "550 nm": 55, "633 nm": 58, "650 nm": 58}, "permittivity_at_633_nm": {"ε1": -3.6, "ε2": 21}, "interband_ε2": {"0.5 eV": 87, "0.75 eV": 45, "1 eV": 37, "1.25 eV": 39, "1.5 eV": 19, "2 eV": 20, "3 eV": 13, "5 eV": 6.3}, "plasmonic_quality_−ε1/ε2_at_633_nm": 0.17, "colour_CIELAB": {"L*": 79, "a*": 3, "b*": 4, "C*": 5}, "sunlight_absorbed_by_an_opaque_piece_percent": 40, "daylight_through_a_10_nm_film_percent": 27, "width_of_hyperbolic_range_eV": 0.0, "absorption_of_a_small_sphere_in_water_um2_per_um3": {"400 to 700 nm": 16, "700 to 1350 nm": 5.1}, "mean_interband_ε2_from_800_to_2500_nm": 42}, "structure": {"cell": {"a": 5.487, "c": 7.627}, "sites": [["Ca", "1a", 0, 0, 0], ["La", "1b", 0, 0, 0.5], ["Pd", "2c", "1/3", "2/3", 0], ["Pt", "6i", 0.5, 0, 0.2997], ["B", "2d", "1/3", "2/3", 0.5]], "relaxed_in": "r²SCAN", "starting_structure": "a calculated one from the Open Quantum Materials Database"}, "ground_state": {"method": "r²SCAN", "program": "dft", "energy_above_hull_meV_per_atom": 33, "magnetic_order": "none"}, "notes_on_the_results": {"notes": ["The free electrons' plasma energy is 4.08 eV (3.7 across c and 4.8 along c). The plasmon is given for light polarised along c, where the crystal conducts best. That polarisation's ε₁ first rises through zero at 4.62 eV, but with an ε₂ of 4.5 that is too damped to count as a plasmon. With such a loss a zero counts only if its width is under a fifth of its energy, and this one's width is 3.31 eV. The lowest zero that is sharp, or has little loss, is the plasmon at 20.96 eV.", "Up to 8 eV, the mean ε₂ of the transitions between bands has a local peak of 90 at 0.4 eV. For light polarised along c, the ε₂ of the transitions between bands is already over 1 at 0.3 eV, the lowest energy that is looked at, so no onset is given. A clear window, in which it stays under 1 just above the plasmon, is looked for only where the plasmon lies under 5 eV.", "At 633 nm, by axis, ε is 0.20 + 21i across c and −11 + 21i along c. Depending on the polarisation, it reflects 54% across c and 66% along c, a contrast of 12 points.", "The absorption of a small sphere of it in water has no strong, clear peak between 0.5 and 5 eV, but rises to 65 μm² per μm³ by 5 eV. The sphere's plasmon needs ε₁ near −3.5 and a small ε₂.", "From 5.10 eV to 5.98 eV, ε₁ is negative for one polarisation and positive for another, and that is the widest of several such stretches. But to count as hyperbolic it has to be larger in size than ε₂ in both, and no such range is 0.05 eV wide. Within that stretch it comes nearest at 5.72 eV, where ε is −0.42 + 5.8i across c and 0.67 + 4.9i along c."]}, "run_times": {"this_property": ["r²SCAN single point with independent-particle optics (12 atoms, 384 k-points, 204 bands, k·p interpolation between the k-points): 3.5 min on 4 vCPUs (Intel Xeon)."]}}